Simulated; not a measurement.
{"formula": "ZrSbSe4", "space_group": "C2/m", "property": "Mössbauer parameters", "of": {"nucleus": "121Sb"}, "method": {"name": "r²SCAN+rVV10", "program": "dft", "known_error": "In our tests its isomer shifts missed 16 measured ones by 0.5 mm/s on average, and its quadrupole couplings missed 83 measured ones of various elements, three of them Sb's, by 10% in the median."}, "notes": ["The parameters are for atoms at rest. Velocities are for the γ ray of 37.13 keV. The coupling is eQVzz, for the ground level's tabulated quadrupole moment Q of −543 mb (Stone, IAEA, INDC(NDS)-0833, 2021).", "The isomer shift is against InSb, from the density at the nucleus by a straight line that is fitted to the measured shifts of 16 sites. In our tests that line put InSb itself at +0.47 mm/s, and not at zero. How well it ranks similar crystals hasn't been tested.", "Spin–orbit coupling is left out, which can move the gradients at and beside Sb. In our tests it moved some heavy elements' by next to nothing, and Bi's in Bi₂Se₃ by over half."], "values": {"sites": {"Sb": {"isomer_shift_mm_per_s": -3.24, "quadrupole_coupling_mm_per_s": -1.91, "Vzz_1e21_V_per_m2": 4.36, "asymmetry": 0.21, "Vzz_axis": "at 39° to its shortest bond (to Se)"}}}, "structure": {"cell": {"a": 12.607, "b": 3.807, "c": 6.781, "beta": 99.13}, "sites": [["Zr", "2a", 0, 0, 0], ["Sb", "2d", 0, 0.5, 0.5], ["Se", "4i", 0.1278, 0, 0.3607], ["Se", "4i", 0.3753, 0, 0.128]], "relaxed_in": "r²SCAN+rVV10", "starting_structure": "a calculated one from the Alexandria database"}, "ground_state": {"method": "r²SCAN+rVV10", "program": "dft", "energy_above_hull_meV_per_atom": 69, "magnetic_order": "none"}, "notes_on_the_results": {"notes": ["By Löwdin's projections, Sb's valence shell holds 1.72 s and 2.50 p electrons, of which the p orbital along the axis of Vzz holds 0.81 electrons, and the two across it 0.84 each on average. These counts move charge from anions to cations, so they compare only between sites with like neighbours, and to about 0.03 electron. In our tests an imbalance of under 0.2 electron followed the gradient poorly. In a few test crystals an s electron was worth about −19 mm/s of shift, and a p electron +1."]}, "run_times": {"this_property": ["r²SCAN+rVV10 single point with electric field gradients, 2 runs (6 atoms): 14 s (1,250 k-points) and 22 s (2,592 k-points) on 16 vCPUs (AMD EPYC).", "r²SCAN+rVV10 single point (6 atoms, 588 k-points): 15 s on 16 vCPUs (AMD EPYC).", "Together these used 14 vCPU-minutes."]}}